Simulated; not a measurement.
{"formula": "Cs3Ag2CdF9", "space_group": "P-3m1", "property": "refractive index and optical absorption", "method": {"name": "r²SCAN by independent particles, moved to HSE06's gap, without excitons, local fields, phonons or spin–orbit coupling", "program": "dft", "known_error": "We have no test on magnets, and in our tests on 54 other crystals with direct gaps over 1.2 eV, it missed the refractive index measured below the gap by 3% on average."}, "notes": ["The onsets share the error of HSE06's gap. We have no test on such magnets, and in our tests on 44 magnetic insulators of 3d metals HSE06 missed the measured gap by 0.7 eV on average.", "The remaining notes are on the crystal's structure and ground state.", "r²SCAN can choose the wrong magnetic order, or give one to a crystal that really has none."], "caution": "Some of these results are doubtful; see the notes after them.", "structure": {"cell": {"a": 6.287, "c": 7.701}, "sites": [["Cs", "1a", 0, 0, 0], ["Cs", "2d", "1/3", "2/3", 0.3346], ["Ag", "2d", "1/3", "2/3", 0.8371], ["Cd", "1b", 0, 0, 0.5], ["F", "3e", 0.5, 0, 0], ["F", "6i", 0.1661, 0.8339, 0.6681]], "relaxed_in": "r²SCAN", "starting_structure": "a calculated one from the Alexandria database"}, "values": {"refractive_index_at_long_wavelengths": 3.74, "electronic_permittivity": 14.0, "refractive_index_at_589_nm": 0.22, "refractive_index_at_589_nm_by_polarisation": {"across c": 0.17, "along c": 0.29}, "birefringence_at_long_wavelengths": 0.958, "birefringence_at_589_nm": 0.304, "abbe_number": null, "onset_of_direct_absorption_at_1_per_μm_eV": 0.41, "onset_above_band_gap_eV": 0.0, "onset_of_direct_absorption_at_10_per_μm_eV": 0.66, "direct_absorption_at_589_nm_per_μm": 19, "efficiency_of_an_ideal_solar_cell_0.5_μm_thick_by_direct_absorption_percent": 9.8}, "ground_state": {"method": "r²SCAN", "program": "dft", "energy_above_hull_meV_per_atom": 23, "magnetic_order": "antiferromagnetic"}, "notes_on_the_results": {"notes": ["Every transition is moved up by 0.25 eV, which makes the least direct gap 0.41 eV, as in HSE06. That is also its band gap.", "The transition across r²SCAN's least direct gap is weak: its Kane energy 2|p|²/m is 0.22 eV, as a mean over polarisations (0.14 across c and 0.38 along c). No transition at that point up to 3.0 eV higher has a mean Kane energy of 1 eV.", "Some polarisation reaches 1 per μm at 0.41 eV, and at 0.55 eV all of them do, a spread of 0.14 eV. By axis, it is first reached at 0.42 eV across c and 0.41 eV along c.", "Up to 7 eV, the mean ε₂, smoothed by 0.1 eV, has peaks of 23 at 0.8 eV, 0.42 at 3.1 eV and 0.24 at 4.7 eV.", "Light of 589 nm lies above the direct gap, so the index there is the real part of a complex one, which we haven't tested and which can change fast with the wavelength. The mean index rises by 0.5712 from 656 to 486 nm, for an Abbe number of -1.4, which doesn't count, since the crystal absorbs at or near those wavelengths.", "Sunlight (AM1.5G) offers 66.9 mA/cm² above the band gap of 0.41 eV, of which a film 500 nm thick on a mirror, with no reflection at its front, absorbs 64.1. With only the radiative loss of a perfect absorber with that gap, a film's efficiency would be 9.8%. That is as uncertain as the absorption near the edge.", "The shift exceeds the gap that it corrects, so the strength of the absorption near the edge is uncertain. Where that absorption is strong, the index is uncertain too, even at long wavelengths. In a magnet one shift for all transitions is crude, and those within an ion's own shell, which colour many such crystals, are missing. Its magnetic order, with its orbitals, has less symmetry than the given structure, and so adds to any difference between polarisations. Domains, or warmth, would average that part out.", "The order of its spins splits polarisations that the given structure makes alike, so the spread of the onsets is unsure, and the birefringence may owe something to that order.", "The remaining notes are on the crystal's structure and ground state.", "In its magnetic order, a distortion strains the crystal by up to 1.0% and shifts atoms by up to 0.03 Å, which is averaged out in the structure that is given.", "Without a U, the gap in r²SCAN of a compound with moments on an open d shell can be several times too narrow."]}, "run_times": {"this_property": ["HSE06 single point with band energies, 3 runs (30 atoms, 18 k-points, spin-polarised): from 1.7 min (bands at 5 k-points) to 2.5 min (bands at 7 k-points) on 32 vCPUs (Intel Xeon), summing to 5.9 min.", "PBEsol+U single point, 2 runs (30 atoms, 8 k-points, spin-polarised): 17 to 19 s each on 4 vCPUs (Intel Xeon).", "PBEsol+U search for the lowest filling of the orbitals (30 atoms, 8 k-points, spin-polarised, light settings): 65 s on 4 vCPUs (Intel Xeon).", "r²SCAN single point with independent-particle optics (30 atoms, 224 k-points, 253 bands, k·p interpolation between the k-points, spin-polarised): 12 min on 16 vCPUs (Intel Xeon).", "r²SCAN single point with independent-particle optics (30 atoms, 224 k-points, 1 k-point for the optics, 36 empty bands, spin-polarised): 2.4 min on 16 vCPUs (Intel Xeon).", "Together these used 7.1 vCPU-hours."]}}